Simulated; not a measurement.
{"fragment": "CHCHCHCCCHO", "formula": "C6H4O", "face": "Mo(110)", "about": "Part of a network of reactions for the thermal atomic layer deposition of Mo on itself. The slab was cut from the crystal at rev-vdW-DF2's lattice (a = 3.149 Å), and is 6.7 Å thick, with its lowest 50% of atoms held. In rev-vdW-DF2's tests of this slab with Cl, CO and an adatom, a finer k-mesh than the energies' moved an energy of adsorption by up to 0.03 eV (1.5%), a wider cell (where the site was the same) by 0.02 eV (0.8%), and more held layers by 0.02 eV (0.9%), where the percentages are of those energies' mean size. ", "method": "Plane-wave PAW DFT. rev-vdW-DF2 made the structures and vibrations, from starts that learned potentials proposed, and r²SCAN+rVV10, optB88-vdW and RPBE are single points on those structures. optB88-vdW is close kin to rev-vdW-DF2, so their agreement shows little, and RPBE has no dispersion, so it binds large fragments too weakly. A star marks what is adsorbed. Each fragment is alone in its cell on a clean face, where a film that grows is crowded and rough. Energies are electronic, with no zero-point energy unless they say so. The slab is Mo64, with its lowest 32 atoms held, in a cell of 1.12 nm² by 22.5 Å, with a dipole correction. Its k-mesh is 2×2 shifted for structures and 3×3 for energies, which are extrapolated from a Gaussian smearing of 0.2 eV. Each energy had a search for lower electronic states. rev-vdW-DF2's also tested for a magnet, and the other methods have spin only where it found one. Free molecules and solids were relaxed in rev-vdW-DF2 too, in cells and meshes of their own, and each method has one cutoff for them and the slab. Atoms count as bonded within 1.22 times the sum of their covalent radii plus 0.1 Å, and hollows of different stacking aren't told apart. Wavenumbers are with the slab held still, so by the reduced mass the stretch of a bond to one of its atoms is too low, by up to about half where that atom is much the lighter.", "search": "The learned potential PET-MAD relaxed 112 starts, which were made by docking it at random sites. It then tried 96 changes to the lowest. Another learned potential relaxed 144 more starts. DFT relaxed 5 of the proposed structures.", "known_errors": ["Against 9 binding energies of H, O and small molecules on Ru, Rh and Ir, derived from measurements, the mean absolute error was 0.33 eV (29% of the mean size) in rev-vdW-DF2, 0.49 (43%) in r²SCAN+rVV10, 0.33 (29%) in optB88-vdW and 0.29 (25%) in RPBE. In rev-vdW-DF2, all of them were too strong. RPBE's error is mostly that of NH₃ and two alkanes, which it binds too weakly or not at all. In rev-vdW-DF2, 7 differences between them of over 0.2 eV (0.61 on average) were 25% off, and 100% had the right sign. So rev-vdW-DF2 missed our pass mark (0.2 eV and 25%, with differences under 50% off and 85% right in sign). Trends between faces are barely tested. No measured case had a halogen, a precursor or a large ligand, or was on Mo or a compound.", "A random 75 early fragments were searched again, about three times as hard and from another seed. In rev-vdW-DF2 that found a state over 0.1 eV lower (3% of a mean formation energy) in 6 of them, by at most 0.8 eV. The larger ones among them had had about 50 to 65 starts on PET-MAD, where later ones have 112."], "first_starts_that_became_something_else_on_PET-MAD": {"CHCHCHCCCO* + H*": 1, "cyclo[CCCH(O)CHCHCH]*": 1, "cyclo[C(CHO)CCHCH(CH)]*": 1, "cyclo[C(CHO)CCHCHCH]*": 1}, "formation_energy_eV": {"reaction": "6 CH4(g) + H2O(g) → CHCHCHCCCHO* + 11 H2(g)", "rev-vdW-DF2": 4.18, "r²SCAN+rVV10": 4.79, "optB88-vdW": 4.23, "RPBE": 6.7, "range": "2.52 eV, 51% of their mean size (0.61 eV without RPBE)", "signs": "agree"}, "in_rev-vdW-DF2": {"bonded": "C to 3 Mo (×2); H to 1 Mo; C to 1 Mo (×3); C to 2 Mo; O to 3 Mo", "bonds_to_the_slab_Å": {"C1–Mo(s)": [2.15, 2.27, 2.33], "H2–Mo(s)": [2.01], "C3–Mo(s)": [2.38], "C5–Mo(s)": [2.44], "C7–Mo(s)": [2.15, 2.41, 2.51], "C8–Mo(s)": [2.1, 2.28], "C9–Mo(s)": [2.23], "O11–Mo(s)": [2.16, 2.25, 2.36]}, "own_bonds_Å": {"C1–H2": 1.16, "C1–C3": 1.44, "C3–C5": 1.41, "C5–C7": 1.42, "C7–C8": 1.44, "C8–C9": 1.4, "C9–O11": 1.41}, "bader_charge_e": -2.37, "bader_charges_e": {"C1": -0.65, "C3": -0.1, "C5": -0.08, "C7": -0.45, "C8": -0.46, "C9": 0.31, "O11": -1.1}, "work_function_eV": {"clean": 4.84, "with_it": 4.32}, "d_band_centre_of_the_bonded_atoms_when_clean_eV": -0.21, "largest_move_of_a_slab_atom_Å": 0.25, "wavenumbers_cm-1": "169 192 227 285 306 316 336 360 382 399 416 473 517 599 694 712 766 830 904 906 942 1036 1161 1211 1218 1234 1373 1425 1446 2325 3026 3046 3080", "poses_and_their_eV_above_it_on_the_structures_mesh": [["C to 3 Mo (×2); H to 1 Mo; C to 1 Mo (×3); C to 2 Mo; O to 3 Mo", 0.0], ["C to 3 Mo (×3); H to 1 Mo; C to 1 Mo (×2); C to 2 Mo; O to 2 Mo", 0.06], ["C to 3 Mo (×2); C to 2 Mo (×3); C to 1 Mo; O to 2 Mo", 0.08], ["C to 3 Mo (×3); H to 1 Mo; C to 1 Mo (×3); O to 2 Mo", 0.21], ["C to 3 Mo (×4); C to 2 Mo (×2); O to 2 Mo", 0.24]], "structure_Å": "C1 0.00 0.00 1.58; H2 1.07 -0.36 1.85; C3 -0.87 -0.71 2.48; H4 -0.41 -1.48 3.12; C5 -2.27 -0.59 2.54; H6 -2.81 -1.27 3.22; C7 -3.01 0.27 1.69; C8 -4.45 0.29 1.62; C9 -5.56 0.97 2.13; H10 -5.65 1.63 3.00; O11 -6.79 0.60 1.53; Mo(s) 1.21 -1.06 -0.02; Mo(s) 0.14 1.57 0.13; Mo(s) -1.60 -1.03 0.24; Mo(s) -4.32 -1.06 0.01; Mo(s) -2.59 1.62 0.07; Mo(s) -5.32 1.68 0.03; Mo(s) -7.05 -0.99 0.09; Mo(s) -8.08 1.67 0.04"}, "run_times": ["a search for a fragment's poses with the learned potential PET-MAD (75 atoms): 393 s on 16 vCPUs (AMD EPYC).", "relaxations with a learned potential, and not DFT (75 atoms): 22 s on one shared H100.", "rev-vdW-DF2 relaxation of a slab, 6 runs (64 to 75 atoms): 29 to 125 s each on 16 vCPUs (AMD EPYC).", "rev-vdW-DF2 single point on a slab, with a search for lower electronic states, 4 runs (64 to 75 atoms): 19 to 372 s each on 16 vCPUs (AMD EPYC).", "r²SCAN+rVV10 single point on a slab, with a search for lower electronic states, 2 runs (64 to 75 atoms): 123 to 157 s each on 16 vCPUs (AMD EPYC).", "optB88-vdW single point on a slab, with a search for lower electronic states, 2 runs (64 to 75 atoms): 37 to 64 s each on 16 vCPUs (AMD EPYC).", "RPBE single point on a slab, with a search for lower electronic states, 2 runs (64 to 75 atoms): 32 to 50 s each on 16 vCPUs (AMD EPYC).", "rev-vdW-DF2 force constants of an adsorbate by finite differences in the DFT code, 2 runs (75 atoms): 546 to 760 s each on 16 vCPUs (AMD EPYC)."]}